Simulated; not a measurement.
{"formula": "K4Er3ScO8", "space_group": "R-3m", "property": "point defect", "of": {"defect": "Sc vacancy"}, "method": {"name": "HSE06 supercell at one k-point, with the atoms held where r²SCAN left them after a search in PBEsol, and corrected for its size", "program": "VASP 6.6.1, with our DFT code for the band gap and the permittivities, and pydefect 0.10.1 for the correction", "known_error": "This sort of defect wasn't checked systematically, but donors' levels deeper than 0.1 eV were 0.3 eV from measured ones on average, and anion vacancies' 0.5 eV; it binds localised holes less deeply than our study in r²SCAN, by up to 2 eV in the widest gaps."}, "notes": ["Charges from +3 to −3 were calculated, in a supercell of 64 atoms whose images lie 9.9 Å apart. There, at one mean-value k-point, away from Γ, VASP relaxed 30 defect structures with PBEsol, and then, with r²SCAN, the best at each charge that the defect held. A relaxation stops, often at its first step in the second functional, once it is predicted to gain under 4 meV more in the first or 8 meV in the second, and that gain is counted. One that runs out of steps may have up to 50 meV left. The size correction (after Kumagai and Oba) uses a static permittivity of 8.7 to 18.5 by axis.", "At a charge of −1 or above, the vacancy's holes can bond the anions around it in many ways. So further starting structures brought those anions together, or moved one towards the empty site. The most promising new structures, if any, were also relaxed in r²SCAN, and count where it finds them clearly lower. A still lower one isn't ruled out.", "Only the nearest neighbours are listed, so longer bonds may be left out.", "The remaining notes are on the crystal's structure and ground state.", "Er is calculated as trivalent, with its 4f electrons held in the core, so their moment and levels are left out. Its PAW file is pslibrary's, regenerated with an added f projector that was set by agreement with VASP.", "The gap in r²SCAN is usually too narrow, but the 4f levels that are left out, above all Pr's and Tb's, can really lie inside a wide gap, and make the real one narrower still."], "caution": "Some of these results are doubtful; see the notes after them.", "values": {"host_band_gap_eV": 5.5, "stable_charges": null, "transition_levels": [{"charges": "+1/-2", "above_valence_band_eV": null, "below_conduction_band_eV": null}, {"charges": "-2/-3", "above_valence_band_eV": 1.6, "below_conduction_band_eV": 3.9}]}, "structure": {"cell": {"a": 6.724, "c": 18.493}, "sites": [["K", "3a", 0, 0, 0], ["K", "9e", 0.5, 0, 0], ["Er", "9d", 0.5, 0, 0.5], ["Sc", "3b", 0, 0, 0.5], ["O", "6c", 0, 0, 0.2285], ["O", "18h", 0.1617, 0.8383, 0.5607]], "relaxed_in": "r²SCAN", "starting_structure": "a calculated one from the Alexandria database"}, "ground_state": {"method": "r²SCAN", "program": "our DFT code", "energy_above_hull_meV_per_atom": 11, "magnetic_order_without_4f_moments": "none"}, "notes_on_the_results": {"notes": ["VASP then ran HSE06 on five of the defect's structures and on the perfect cell, with the atoms held. Those are the states that were stable in r²SCAN or might become so, and the hybrid hasn't tested any other charge. The valence-band top is the perfect cell's highest level, moved by r²SCAN's step from its k-point to the true top, and the gap of 5.5 eV is HSE06's by our DFT code. The 4f electrons of Er are held in the core, so any band edge, level or trapping that they would bring is left out.", "As the Fermi level rises through the gap, the defect's charge seems to go from +1 to −2, then −3. (+1/−2) isn't settled: at a charge of −1, a further hole may well be held like the one before it, but this method can't show by how much. Whatever that state's energy, the charges 0 and −2 cross 1.21 eV above the valence-band top and 4.29 eV below the conduction-band bottom. The charge of +1 may not be stable at all, since the state at a charge of −1 may lie lower. (−2/−3) lies 1.60 eV above the valence-band top and 3.90 eV below the conduction-band bottom.", "Counting from the valence-band top, the study from r²SCAN's energies, in the same gap, has (+1/−2) unsettled at 0.94 eV; (−2/−3) at 2.10 eV. That study's energy at a charge of −2 isn't plain r²SCAN's, whose self-interaction tends to spread a carrier. The trapped hole's energy is taken from its orbital, as calculated in the same structure without that carrier. Not all of that study's levels are settled.", "At a charge of −3, its 6 nearest O (at first 2.19 Å away) move about 0.35 Å outwards. At a charge of −2, with one unpaired electron and 73% of the atoms' spin on one O, its 6 nearest O (at first 2.19 Å away) move about 0.35 Å outwards. At a charge of +1, one O atom nearby moves 1.9 Å, into the empty site, and then has 2 O at 1.50 Å.", "At a charge of +1, HSE06 leaves a force of 1.2 eV/Å, net of any in the perfect cell, on an atom, so that state might gain up to some tenths of an eV by relaxing. With self-interaction taken out, the study in r²SCAN traps a hole 2.10 eV from the valence-band top, at a charge of −2. Methods can differ by half an eV or more on such a carrier, even on one structure.", "These further numbers aren't settled. By HSE06's own states, at +1, 0, −2 and −3, (+1/−2) lies 1.27 eV above the valence-band top.", "The study in r²SCAN has these doubts, which the hybrid hasn't tested. With the Fermi level at the valence-band top, Er on Sc's site and a distant vacancy of Er together cost 1.5 eV less, so there this vacancy may turn into such a pair.", "HSE06 often makes so wide a gap too narrow, by a few tenths of an eV or, in the widest, by over 2 eV, so levels may lie further from one edge or both than is given, and one just inside the true gap may be missed."]}, "run_times": {"this_property": ["Our DFT code, r²SCAN single point (16 atoms, 50 k-points): 3 s on 4 vCPUs (AMD EPYC).", "Our DFT code, HSE06 single point with band energies (16 atoms, 25 k-points, bands at 1 k-point): 52 s on 16 vCPUs (Intel Xeon).", "Our DFT code, r²SCAN single point with band energies (16 atoms, 108 k-points, bands at 4 k-points): 19 s on 4 vCPUs (Intel Xeon).", "Our DFT code, r²SCAN DFPT Γ-point phonons, permittivity and Born charges with their ground state (16 atoms, 50 k-points, 72-point k-mesh for the field's response in a reduced basis): 8.0 min on 16 vCPUs (Intel Xeon).", "pydefect, finite-size charge corrections, 43 runs: 1 to 7 s each on 4 vCPUs (AMD EPYC), summing to 2.1 min.", "Its runs, timed or not, include those on the perfect crystal, and the semilocal search for the defect's structures."]}}